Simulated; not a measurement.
{"formula": "CsPbCl5", "space_group": "Immm", "property": "effective masses", "method": {"name": "r²SCAN+rVV10 without spin–orbit coupling or phonons, as the bare bands' conductivity masses, averaged over each edge's carriers at 300 K", "program": "The DFT code and BoltzTraP2 26.3.1", "known_error": "We have no test on bands as narrow as its holes', whose masses depend strongly on the functional, and whose real carriers often hop as small polarons, while in our tests the electrons' masses of 12 semiconductors were 8% off HSE06's."}, "notes": ["A carrier's mass is the harmonic mean over directions.", "The distance to the next band is the least at one k-point, among the states within 0.1 eV of the edge.", "Spin–orbit coupling on its heavy atoms can change the masses markedly.", "Coordinates of k are in the reciprocal axes of the conventional cell.", "The remaining notes are on the crystal's structure and ground state.", "The gap of a halide in r²SCAN+rVV10 is typically 25 to 35% too narrow, by our tests."], "caution": "The crystal's structure or ground state is in some doubt; see the notes after the results.", "structure": {"cell": {"a": 5.488, "b": 7.22, "c": 10.974}, "sites": [["Cs", "2a", 0, 0, 0], ["Pb", "2c", 0.5, 0.5, 0], ["Cl", "2d", 0.5, 0, 0.5], ["Cl", "8l", 0, 0.2462, 0.3429]], "relaxed_in": "r²SCAN+rVV10", "starting_structure": "a calculated one from the Alexandria database"}, "values": {"electron_mass_mₑ": 1.2, "electron_masses_by_direction_mₑ": {"along b": 0.68, "along a": 1.4, "along c": 3.1}, "electron_density_of_states_mass_mₑ": 1.4, "effective_density_of_conduction_states_at_300_K_per_cm3": 4.3e+19, "conduction_bottom_at": "zone-boundary point k = (0, 0, 1)", "distance_to_the_next_conduction_band_eV": "over 5", "hole_mass_mₑ": 4.3, "hole_masses_by_direction_mₑ": {"along b": 2.5, "along a": 3.7, "along c": 28}, "hole_density_of_states_mass_mₑ": 7.0, "effective_density_of_valence_states_at_300_K_per_cm3": 4.6e+20, "valence_top_at": "zone-boundary point k = (0.5, 0, 0.5)", "distance_to_the_next_valence_band_eV": 0.08}, "ground_state": {"method": "r²SCAN+rVV10", "program": "dft", "energy_above_hull_meV_per_atom": 81, "magnetic_order": "none"}, "notes_on_the_results": {"notes": ["Electrons, whose edge lies at the zone-boundary point k = (0, 0, 1): 0.68 mₑ along b, 1.41 along a and 3.13 along c, with a harmonic mean of 1.19. Their density-of-states mass, with all bands and valleys, is 1.44 mₑ. At the edge's own wavevector, the next band lies 6.00 eV higher. Among the states within 0.1 eV of the edge, that vertical distance falls to about 5.62 eV.", "The remaining notes are on the crystal's structure and ground state.", "The crystal's strongest bonds, judged by their lengths, formed layers before its relaxation, and now form a three-dimensional network."]}, "run_times": {"this_property": ["r²SCAN+rVV10 single point with band energies (7 atoms, 72 k-points, bands at 54 k-points): 19 s on 4 vCPUs (Intel Xeon).", "r²SCAN+rVV10 single point with band energies, 4 runs (7 atoms, 72 k-points): from 4 s (bands at 286 k-points) to 6 s (bands at 320 k-points) on 16 vCPUs (AMD EPYC), summing to 19 s.", "BoltzTraP2, band interpolation and Boltzmann transport (7 atoms, 5 bands, 549 irreducible k-points): 6 s on 4 vCPUs (Intel Xeon).", "Together these used 6.7 vCPU-minutes."]}}